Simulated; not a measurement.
{"formula": "ZnAl5S8", "space_group": "F-43m", "property": "orbital make-up of the electronic states", "method": {"name": "r²SCAN, with Löwdin's projections of the states", "program": "our DFT code", "known_error": "In our tests on 61 crystals, our DFT code and VASP agreed within 0.05 eV on a centre and 1 point on a share nine times in ten, but another choice of orbitals often changes a share by 10 to 60% of itself, and typically moves a centre by 0.1 eV, or by 0.3 for an early metal's d and 0.7 for a metal's p."}, "notes": ["Our DFT code projects the states on free atoms' orbitals, made orthogonal by Löwdin's method, and our own script averages over energy, so counts and shares are approximate.", "A shell's centre is the mean energy of the middle 80% of its filled states, over all its element's atoms, and its marks are the means around their 10% and 90% points. Its count includes its share of the bonds, so a formally empty shell has one too.", "In our tests against measurement (in arXiv:1505.05245 and arXiv:2007.11150), r²SCAN put the d states of Zn and Cd 1.6 to 3.2 eV too high.", "Energies are from the Fermi level, and states are counted down to −17 eV. A shell may have gaps between its marks, so its centre is a mean and needn't be a level. Weight in a distant band can pull a mark far out, and the centre too.", "Densities of states are of both spins, and are converged to about 5%, except beside narrow peaks and in dips. Those at the Fermi level are averaged over about 0.1 eV, so beside a steep edge they take in its tail."], "caution": "Some of these results are doubtful; see the notes after them.", "values": {"filled_shells": {"Zn 3d": {"electrons_per_atom": 10.0, "centre_eV": -9.34, "lower_mark_eV": -9.7, "upper_mark_eV": -8.1}, "Al 3p": {"electrons_per_atom": 1.6, "centre_eV": null, "lower_mark_eV": null, "upper_mark_eV": -4.6}, "S 3p": {"electrons_per_atom": 4.8, "centre_eV": -5.9, "lower_mark_eV": -8.9, "upper_mark_eV": -4.0}}, "states_at_the_fermi_level_per_eV_per_atom": 0.17, "mean_states_per_eV_per_atom_in_ranges_from_the_fermi_level": {"−1.5 to 0 eV": 0.048, "−0.3 to 0 eV": 0.14, "0 to 0.3 eV": 0.2, "0 to 1.5 eV": 0.33}, "shares_at_the_fermi_level_percent": {"Al 3p": 22, "S 3p": 16, "the rest": 62}, "states_at_the_fermi_level_per_eV_per_atom_of_its_element": {"Zn 3d": 0.003, "Al 3p": 0.1, "S 3p": 0.047}}, "structure": {"cell": {"a": 10.022}, "sites": [["Zn", "4a", 0, 0, 0], ["Al", "4c", 0.25, 0.25, 0.25], ["Al", "16e", 0.6275, 0.6275, 0.6275], ["S", "16e", 0.3827, 0.3827, 0.3827], ["S", "16e", 0.8665, 0.8665, 0.8665]], "relaxed_in": "r²SCAN", "starting_structure": "a calculated one from the Alexandria database"}, "ground_state": {"method": "r²SCAN", "program": "our DFT code", "energy_above_hull_meV_per_atom": 65, "magnetic_order": "none"}, "notes_on_the_results": {"notes": ["Part of Al 3p lies far down, among the s bands, which pull its lower mark down to −16.2 eV, and can pull its centre too, which comes out at −9.32 eV, so neither is given as a value.", "Within 1.5 eV of the Fermi level the density of states, per eV and atom and averaged over about 0.1 eV, is highest (0.45) at the upper end of that range. Unaveraged, it is under 0.002, as in a gap or a very light band, from about −3.50 to −0.85 eV.", "The rest of the states lies in shells that aren't named, such as most elements' outer s, or in no orbital, as between the atoms. At the Fermi level it is so large that the named shells are a poor description. Most metals' empty p shells aren't projected on, so their neighbours' counts and shares take in part of that weight.", "The remaining notes are on the crystal's structure and ground state.", "The ground state's Fermi level lies about 0.8 eV above a gap of about 2.7 eV, with 1 electron between them for every 14 atoms."]}, "run_times": {"this_property": ["Our DFT code, r²SCAN single point with density of states (14 atoms, 6×6×6 k-mesh, 12×12×12 k-mesh for the density of states): 14 s on 16 vCPUs (AMD EPYC)."]}}